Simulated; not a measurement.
{"formula": "La8GeAs3Te4", "space_group": "R-3m", "property": "plasma frequency and Fermi velocity", "method": {"name": "r²SCAN+rVV10", "program": "The DFT code and BoltzTraP2 26.3.1", "known_error": "In our tests on 28 metals, its plasma frequencies missed the measured ones by 13% in the median and were mostly too high, most of all in the magnets Fe and FeSn, at 1.7 and 2.6 times the measured."}, "notes": ["BoltzTraP2 interpolated the bands from 344 irreducible k-points. The sums over the Fermi surface are at 300 K, without spin–orbit coupling. The plasma frequency is Drude's, unscreened. All electrons are taken to have one mean free path λ, which isn't calculated. Correlations that make electrons heavier are left out."], "structure": {"cell": {"a": 8.89, "c": 22.24}, "sites": [["La", "6c", 0, 0, 0.2585], ["La", "18h", 0.1657, 0.8343, 0.075], ["Ge", "3a", 0, 0, 0], ["As", "9e", 0.5, 0, 0], ["Te", "3b", 0, 0, 0.5], ["Te", "9d", 0.5, 0, 0.5]], "relaxed_in": "r²SCAN+rVV10", "starting_structure": "a calculated one from the Alexandria database"}, "values": {"plasma_frequency_eV": 3.47, "rms_fermi_velocity_1e5_m_per_s": 6.11, "resistivity_times_mean_free_path_1e-16_ohm_m2": 25.8, "lowest_plasma_frequency_eV": 3.17, "highest_plasma_frequency_eV": 3.6, "resistivity_times_mean_free_path_along_best_axis_1e-16_ohm_m2": 24.3, "resistivity_times_mean_free_path_along_worst_axis_1e-16_ohm_m2": 29.6}, "ground_state": {"method": "r²SCAN+rVV10", "program": "dft", "energy_above_hull_meV_per_atom": 0, "magnetic_order": "none"}, "notes_on_the_results": {"notes": ["The plasma frequency is 3.60 eV in the ab plane and 3.17 along c, with a root mean square of 3.47. On their own k-mesh, these sums have 0.39 states per eV and atom at the Fermi level.", "The resistivity times λ is 24.3 × 10⁻¹⁶ Ω m² in the ab plane and 29.6 along c, with a harmonic mean of 25.8."]}, "run_times": {"this_property": ["r²SCAN+rVV10 single point with band energies, 7 runs (16 atoms, 98 k-points): from 16 s (bands at 28 k-points) to 2.1 min (bands at 320 k-points) on 16 vCPUs (AMD EPYC), summing to 8.1 min.", "BoltzTraP2, band interpolation and Boltzmann transport, 4 runs (16 atoms): from 2 s (4 bands, 49 irreducible k-points) to 3 s (5 bands, 344 irreducible k-points) on 4 vCPUs (AMD EPYC), summing to 10 s.", "Together these used 2.2 vCPU-hours."]}}